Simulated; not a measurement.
{"what": "Modifying a surface, as before an etch: added I, on bare ZrN(100)", "coverage": "1 I atom in the cell, which is 1.2 per nm², or 1/8 for each (1×1) cell of the unreconstructed face", "series": "The coverage changes, through 1, 2, 4, 6 and 8 in the cell.", "method": "Plane-wave PAW DFT in our DFT code, with a smooth cutoff centred on 570 eV, a shifted 4×4 mesh, a dipole correction, and Gaussian smearing of 0.2 eV, extrapolated to zero. Slabs and gases were relaxed in r²SCAN+rVV10. RPBE and rev-vdW-DF2 are single points on the r²SCAN+rVV10 structures and lattice, and of those only rev-vdW-DF2 has dispersion. The cell keeps the untreated lattice, so a modified layer can be strained. Energies have no zero-point, thermal or spin–orbit terms, and none is a barrier. Each slab's energy had a search for lower electronic states, spin-polarised ones included. Each gas is the lowest of a few shapes, in each functional's own lowest spin, which needn't be the measured ground state.", "starting_surface": "Zr₃₂N₃₂, over 83.8 Å². The slab was cut from the bulk crystal, with 4 atomic layers. The lowest 2 are held at the bulk's places.", "search": "Basin hopping with short anneals, on the learned potentials PET-MAD-XS and PET-MAD-S (1.6), which have no spin, tried 7,313 structures, with the added atoms on the surface, in its bonds and beneath it. The lowest structures with other added elements were also tried here, first on a learned potential. The surface's own atoms could move, but none was added or lost. A structure didn't count if a molecule had come off, if two like added atoms had bonded, if one lay among the held atoms, or if it stood over 6 Å above the starting top. DFT calculated 2 of them and relaxed 2, with PET-MAD-S choosing the optimiser's steps. DFT ranked them without spin, apart from the few that had a search for lower states. The lowest in this cell needn't be the real surface's form, nor one that it can reach.", "known_errors": "This surface's values haven't been checked against measurements. On elemental metals, r²SCAN+rVV10 overbound 14 measured adatoms by a mean 12% of their bonds (0.41 eV), and RPBE erred by 5%. Against nine measured enthalpies of reactions among main-group gases, the bare electronic energies were off by a mean 2% (0.16 eV) in r²SCAN+rVV10, 8% in RPBE, 5% in rev-vdW-DF2 and 2% in HSE06. Against four of tungsten's fluorides, which also lack spin–orbit coupling, r²SCAN+rVV10 overbound by a mean 7% (0.9 eV). Removal energies haven't been checked against measurements, and aren't etch rates. They can jump by several eV between coverages, with how well the hole heals. Of about 1,600 whose remaining atoms another calculation also reached, a fifth were over 10% lower with the rest in its lowest known form. RPBE's removal energies can be far below the others'. In one test each on Si, TiN and HfO₂, relaxing the slabs in RPBE at its own volume raised them by 1, 5 and 19% (up to 0.65 eV), which closed under a fifth of that difference. A second search, twice as hard and from another seed, ended over 0.05 eV a cell above or below the first in 3 of 78 plain overlayers, and in 33 of 76 rebuilt layers. Those 33 differed by a median 3% of the mean reaction energy (0.04 eV), and four by over 10%. On the same structures and one k-point, VASP differed from our DFT code by a mean 0.7% in both 173 reaction energies (0.01 eV) and 100 removal energies (0.03 eV).", "lowest_structure_in_r²SCAN+rVV10": "The added atoms lie on the surface, and break none of its back bonds.", "reaction_energies_eV (negative is downhill)": [{"reaction": "1/2 I₂(g) → I(surface)", "mean_from_the_starting_surface": {"r²SCAN+rVV10": -2.82, "RPBE": -2.15, "rev-vdW-DF2": -2.44}, "methods_on_its_sign": "they agree"}, {"reaction": "I(g) → I(surface)", "mean_from_the_starting_surface": {"r²SCAN+rVV10": -3.86, "RPBE": -3.15, "rev-vdW-DF2": -3.56}, "methods_on_its_sign": "they agree"}, {"reaction": "HI(g) → I(surface) + 1/2 H₂(g)", "mean_from_the_starting_surface": {"r²SCAN+rVV10": -2.77, "RPBE": -2.12, "rev-vdW-DF2": -2.43}, "methods_on_its_sign": "they agree"}], "taking_off_an_atom": {"about": "The energy to take one atom of the surface into the gas, alone or with ligands from within 5 Å. PET-MAD-S ranked up to 12 unlike atoms that have enough within that reach, mostly with only their own and the nearest others, and DFT relaxed what the easiest of those left behind. That had no further search, so each value is an upper bound on its reaction's energy in this cell. A lone atom was taken from a modified site. Bonds and moves are net changes, since a like atom can drop into the hole. Only these products were tried.", "from_this_surface": [{"leaves_as": "ZrI(g)", "its_unpaired_electrons_in_r²SCAN+rVV10": 3, "energy_eV": {"r²SCAN+rVV10": 8.92, "RPBE": 7.8, "rev-vdW-DF2": 9.21}, "methods_on_the_sign": "they agree", "bonds_cut": {"Zr–N": 5}, "its_ligands": "It had 1 of its 1 ligand already.", "atoms_tried": 2, "largest_move_of_the_rest_Å": 0.13}], "from_the_starting_surface": [{"leaves_as": "Zr(g)", "its_unpaired_electrons_in_r²SCAN+rVV10": 4, "energy_eV": {"r²SCAN+rVV10": 8.88, "RPBE": 8.31, "rev-vdW-DF2": 9.48}, "methods_on_the_sign": "they agree", "bonds_cut": {"Zr–N": 5}, "atoms_tried": 1, "largest_move_of_the_rest_Å": 0.18}]}, "the_modified_layer": {"about": "All in r²SCAN+rVV10, as means over each group. For the surface's own atoms, two numbers are the values before and after the modification. Bonds are judged by distance. A back bond joins two of the starting surface's atoms, other than H and terminal groups, and counts as broken once it's 25% longer or another atom has gone into it. ICOHP (more negative for a stronger covalent bond, and not a bond energy) and the bond order ICOBI come from our DFT code's own, still provisional projection, and compare only between bonds of the same elements. Bader's charges are left out where their basins are in doubt. Löwdin's depend on the projection, and show only trends.", "added_atoms": [{"atoms": "1 I, bonded to 1 Zr", "height_over_those_Å": 2.91, "Bader_charge_e": -0.72, "Löwdin_charge_e": -0.46, "I–Zr": {"length_Å": 2.908, "ICOHP_eV": -3.18, "ICOBI": 0.63}}], "lowest_and_highest_added_atom_over_the_starting_top_Å": [2.91, 2.91], "mean_distance_to_the_nearest_like_added_atom_Å": {"I": 9.15}, "the_surface's_atoms": [{"atoms": "1 Zr, bonded to 1 I of the added atoms", "rise_Å": 0.15, "Bader_charge_e": [2.0, 2.11], "change_of_Löwdin_charge_e": 0.02, "back_bonds_an_atom": {"before": 5.0, "kept": 5.0}, "kept_back_bonds": {"to": "N", "length_Å": [2.267, 2.299], "ICOHP_eV": [-3.69, -3.38], "ICOBI": [0.582, 0.515]}}], "broken_back_bonds_in_the_cell": 0}, "levels_eV": {"work_function_before_and_after": {"r²SCAN+rVV10": [2.29, 3.8], "RPBE": [2.13, 3.7], "rev-vdW-DF2": [2.72, 4.1]}, "its_change": {"r²SCAN+rVV10": 1.52, "RPBE": 1.57, "rev-vdW-DF2": 1.38}}, "other_structures": {"others_that_r²SCAN+rVV10_relaxed_to_within_0.01_to_0.2_eV_a_cell": 0, "some_with_other_sites_or_bonds (which needn't be the next lowest)": [{"r²SCAN+rVV10_energy_above_this_one_eV_a_cell": 0.0, "added_atoms": "1 I bonded to 2 Zr. Broken bonds of the surface's own: 0."}]}, "structure": {"about": "Relaxed in r²SCAN+rVV10, in Cartesian Å, and without its 32 deepest atoms.", "cell": [[9.154, 0.0, 0.0], [0.0, 9.154, 0.0], [0.0, 0.0, 26.0]], "added": ["I 6.86 2.30 11.83"], "others": ["Zr 6.87 2.29 8.92", "N 4.58 6.87 8.91", "N 2.29 0.00 8.91", "N 2.29 4.57 8.91", "N 9.15 6.87 8.91", "N 6.87 9.14 8.85", "N 0.01 2.29 8.85", "N 4.57 2.29 8.85", "N 6.87 4.59 8.85", "Zr 4.58 4.58 8.78", "Zr 9.15 4.58 8.78", "Zr 4.58 0.00 8.78", "Zr 9.15 0.00 8.78", "Zr 2.29 6.87 8.78", "Zr 6.87 6.87 8.77", "Zr 2.29 2.29 8.77", "N 6.87 2.29 6.63", "N 2.29 2.29 6.62", "N 6.87 6.87 6.62", "N 9.15 4.58 6.62", "N 4.58 4.58 6.62", "N 9.15 0.00 6.62", "N 4.58 0.00 6.62", "N 2.29 6.87 6.61", "Zr 4.58 6.87 6.58", "Zr 0.00 6.87 6.58", "Zr 2.29 4.58 6.58", "Zr 2.29 9.15 6.58", "Zr 6.87 0.02 6.56", "Zr 9.14 2.29 6.56", "Zr 6.87 4.56 6.56", "Zr 4.59 2.29 6.56"]}, "run_times": ["r²SCAN+rVV10 relaxation of the starting surface in our DFT code, with other functionals' single points (64 atoms): 1,320 s on 16 vCPUs (AMD EPYC).", "r²SCAN+rVV10 relaxations of a gas in our DFT code, with other functionals' single points, 6 runs (1 to 2 atoms): 29 to 3,056 s each on 8 vCPUs (AMD EPYC, AMD EPYC 9755, Intel Xeon).", "relaxations with the treatment undone, on the learned potential PET-MAD-S (1.6): 19 s on 32 vCPUs (AMD EPYC 9755).", "r²SCAN+rVV10 relaxations of the surfaces that products leave behind, in our DFT code, with other functionals' single points, 2 runs (63 atoms): 449 to 654 s each on 32 vCPUs (AMD EPYC, Intel Xeon).", "basin hopping on the learned potentials PET-MAD-XS and PET-MAD-S (1.6), 2 runs (65 atoms): 471 to 767 s each on 16 vCPUs (AMD EPYC).", "r²SCAN+rVV10 relaxations of a coverage's candidates in our DFT code, with other functionals' single points (65 atoms): 1,550 s on 32 vCPUs (AMD EPYC).", "relaxations with a learned potential, and not DFT (65 atoms): 1 s on one shared H100.", "a look for atoms to remove, on the learned potential PET-MAD-S (1.6): 22 s on 32 vCPUs (AMD EPYC 9755)."]}